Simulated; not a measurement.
{"formula": "NbP", "space_group": "I4_1md", "property": "dilute substitutional solute", "of": {"solute": "S"}, "method": {"name": "r²SCAN supercell, relaxed in a fixed cell and corrected for its strain", "program": "dft", "known_error": "In pure non-magnetic metals, plain r²SCAN missed 22 measured heats of solution by 0.13 eV on average and up to 0.5, 32 changes of volume by 0.6 Å³ and up to 3.8, with transition metals' the worst, and 18 bindings with a vacancy by 0.07 eV and up to 0.2, and all three heats at saturation were 0.3 to 0.7 eV too high; no compound was checked."}, "notes": ["One atom of S took the place of one of P or Nb in a supercell of 48 atoms that repeats every 9.4 Å, and the atoms were relaxed in the fixed cell. Each of two unlike sites was calculated.", "No site between the atoms was calculated. Each relaxation kept its starting symmetry, so a lower form with less would have been missed. Zero-point motion and the entropy of vibrations are left out."], "caution": "Some of these results are doubtful; see the notes after them.", "values": {"replaces": "P", "heat_of_solution_from_its_element_eV": -1.87, "chemical_potential_of_the_replaced_atom_for_that_heat_from_its_element_eV": -1.6, "heat_of_solution_at_saturation_eV": -0.04, "change_of_volume_Å3_per_solute_atom": -0.8}, "structure": {"cell": {"a": 3.34, "c": 11.449}, "sites": [["Nb", "4a", 0, 0, 0], ["P", "4a", 0, 0, 0.4171]], "relaxed_in": "r²SCAN", "starting_structure": "a calculated one from the Materials Project"}, "ground_state": {"method": "r²SCAN", "program": "dft", "energy_above_hull_meV_per_atom": 0, "magnetic_order": "none"}, "notes_on_the_results": {"notes": ["Its heat of solution on P is −1.87 eV, counted from orthorhombic S₈ (space group Fddd), so dissolving it gives off heat. That is for the growth of the host that favours the solute most, with a chemical potential, counted from the element at 0 K, of −1.60 eV for P, in equilibrium with solid Nb₅P₃ from the Materials Project. It would be 2.83 eV on Nb, in the growth that favours each. At saturation the heat on P is −0.04 eV, with chemical potentials, counted from the elements at 0 K, of −1.82 eV for S and −1.60 eV for P, in equilibrium with solid Nb₅P₃ from the Materials Project and solid Nb₂S₃ from our own calculations. With little or no cost even then, it may dissolve far beyond the dilute limit, or form a compound that isn't listed.", "Relaxing moves the nearest atoms: 6 Nb by under 0.01 Å on average. By the cell's stress and the host's bulk modulus, each atom of S would shrink the crystal by 0.8 Å³, or 5% of a mean atom's volume. No moment was put on the solute.", "Only the neutral solute was calculated. The host's bands only touch or overlap slightly, so the real crystal may have a gap, and a charged solute may then cost less.", "The remaining notes are on the crystal's structure and ground state.", "The ground state's bands, in r²SCAN, touch or overlap only slightly, and that functional can close a real gap."]}, "run_times": {"this_property": ["Choice of a supercell: 3 s on 16 vCPUs (AMD EPYC).", "r²SCAN single point, 7 runs: from 11 s (4 atoms, 2,304 k-points) to 2.2 min (48 atoms, 192 k-points) on 16 vCPUs, summing to 6.5 min.", "r²SCAN relaxation in a fixed cell, 4 runs (48 atoms, 3×3×3 k-mesh): from 30 s (4 steps) to 53 s (9 steps) on 16 vCPUs (AMD EPYC), summing to 2.4 min.", "Together these used 2.4 vCPU-hours.", "Its runs, timed or not, include those on the perfect crystal, but not any shared ones behind its elements' energies and its competing phases."]}}